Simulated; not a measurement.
{"formula": "CaGa2S4", "space_group": "Fddd", "property": "electronic permittivity and Born charges", "method": {"name": "HSE06 perturbation theory, with the ions held, on the structure from r²SCAN", "program": "dft", "known_error": "In our tests of HSE06 on 19 crystals without moments, the electronic permittivity was typically 2% from the measured one, and at worst 35% too low."}, "notes": ["The indices and the reflectance, at normal incidence, hold well below the gap and above the vibrations, and the polarisability is by Clausius and Mossotti's relation. A single permittivity is a mean over directions, and the single index and the reflectance follow from the mean electronic permittivity. The principal indices are listed lowest first, and the birefringence is their spread.", "Tensors have x along a and y in the plane of a and b, and a Born tensor is that of the atom at its site's listed position, with a row for each direction of the field. An element's sites are numbered in the structure's order.", "The structure's stability wasn't tested in HSE06.", "The remaining notes are on the crystal's structure and ground state.", "The gap in r²SCAN is typically 20 to 30% too narrow, by our tests."], "caution": "Some of these results are doubtful; see the notes after them.", "values": {"electronic_permittivity": 5.0, "refractive_index": 2.24, "principal_refractive_indices": [2.126, 2.23, 2.348], "birefringence": 0.221, "reflectance_below_the_gap": 0.146, "electronic_polarisability_Å3_per_formula_unit": 21.1, "electronic_permittivity_tensor": [[5.51, 0, 0], [0, 4.97, 0], [0, 0, 4.52]], "born_charges_e": [{"site": "Ca1", "mean": 2.59, "tensor": [[2.38, 0, 0], [0, 2.56, 0], [0, 0, 2.83]]}, {"site": "Ca2", "mean": 2.61, "tensor": [[2.01, 0, 0], [0, 2.88, 0], [0, 0, 2.93]]}, {"site": "Ca3", "mean": 2.6, "tensor": [[2.19, 0.06, 0], [-0.23, 2.72, 0], [0, 0, 2.88]]}, {"site": "Ga1", "mean": 2.57, "tensor": [[3.07, 0.55, 0.04], [-0.08, 2.81, 0.05], [-0.01, 0.02, 1.81]]}, {"site": "Ga2", "mean": 2.65, "tensor": [[3.15, -0.12, -0.03], [0.38, 2.69, -0.04], [0, -0.01, 2.12]]}, {"site": "S1", "mean": -1.98, "tensor": [[-1.93, 0.21, 0], [0.13, -2.58, -0.04], [-0.01, -0.01, -1.41]]}, {"site": "S2", "mean": -1.92, "tensor": [[-2.13, 0.27, 0.08], [0.15, -1.66, 0.05], [0.06, 0, -1.96]]}, {"site": "S3", "mean": -1.91, "tensor": [[-1.66, 0.26, 0.09], [0.14, -2.15, -0.05], [0.06, -0.01, -1.92]]}, {"site": "S4", "mean": -2.01, "tensor": [[-2.68, 0.2, 0], [0.21, -1.83, 0.01], [0, 0, -1.52]]}]}, "structure": {"origin_choice": 2, "cell": {"a": 12.15, "b": 20.129, "c": 20.23}, "sites": [["Ca", "8a", 0.125, 0.125, 0.125], ["Ca", "8b", 0.125, 0.125, 0.625], ["Ca", "16g", 0.125, 0.125, 0.3728], ["Ga", "32h", 0.0861, 0.3043, 0.2498], ["Ga", "32h", 0.1243, 0.2617, 0.7507], ["S", "32h", 0.0008, 0.3439, 0.4986], ["S", "32h", 0.0015, 0.2502, 0.6653], ["S", "32h", 0.0014, 0.0002, 0.9147], ["S", "32h", 0.0158, 0.0814, 0.7512]], "relaxed_in": "r²SCAN", "starting_structure": "a calculated one from the Materials Project"}, "ground_state": {"method": "r²SCAN", "program": "dft", "energy_above_hull_meV_per_atom": 0, "magnetic_order": "none"}, "notes_on_the_results": {"notes": ["Those differ slightly, which adds to the error of any difference between the runs, and can by itself fail a check.", "The field's k-mesh was a little too coarse. So HSE06's response is corrected by two thirds of the change that r²SCAN shows from that mesh to a converged one, since HSE06's electronic permittivity changed by about that share in our tests. Uncorrected, the mean electronic permittivity is 4.91."]}, "run_times": {"this_property": ["HSE06 single point (56 atoms, 3 k-points): 48 s on 16 vCPUs (AMD EPYC).", "HSE06 DFPT permittivity and Born charges with their ground state (56 atoms, 3 k-points): 19 min on 32 vCPUs (AMD EPYC).", "r²SCAN DFPT permittivity and Born charges with their ground state (56 atoms, 3 k-points): 5.2 min on 16 vCPUs (AMD EPYC).", "r²SCAN DFPT permittivity and Born charges with their ground state (56 atoms, 2×2×2 k-mesh, further k-points of its own for the field's response): 92 s on 16 vCPUs (AMD EPYC).", "Together these used 12 vCPU-hours."]}}